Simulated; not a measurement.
{"subject": "A step of wet etching: the Ga–O bond of [Ga(OH)₃–OSi(OH)₃]⁻, attacked in water by OH⁻, with 3 further water molecules", "context": "The cluster is a free molecule that stands for one site of a silicate of Ga, with no lattice to hold it. A metal starts with at most four neighbours here, fewer than it has in many solids, and so may react far more easily than its film. Its levels include its uptake of water, which is taken to be fast, so they aren't like for like with a nonmetal's. It can take up only the case's own few waters, which it shares with any second metal, so it may still have too few. The etchant is met in TMAH, KOH and ammonia baths. Clusters and etchants are crossed systematically, so this needn't be a workable etch, and one step's rate isn't a film's etch rate.", "cluster_smiles": "O[Si](O)(O)[O:2][Ga-:1]([OH])([OH])[OH]", "etchant_smiles": "[OH-:3]", "numbered_atoms": "1 is the centre, 2 leaves it, and 3 or an atom like it attacks. Protons on N, O, S and halogens are free to move, so the names are of the starting forms.", "total_charge": -2, "method": {"search": "A learned potential (OrbMol-v2), with a correction for the solvent that we fitted to DFT, searched at random for the complexes, intermediates and saddles, with protons passing directly or by way of the other molecules. It kept only paths on which the named etchant breaks the named bond, though a water may bind the centre too, and which leave the cluster's other bonds whole. So an attack by another of the molecules, on another bond or on a capping group may be faster. It also left out structures with a further bridge to a metal, which can be much lower. Most of that search ran on a quicker network that we taught to copy the potential, which then refined the lowest. A second search tried more of the waters on each metal, and other ways of sharing them and their protons, at the minima and saddles of the likelier paths, and a third did so again at those that then seemed to decide the barrier. DFT converged those that seemed clearly lower, and ωB97M-V chose among them. B3LYP-D4 binds each of a metal's ligands about 10 kJ/mol more weakly than ωB97M-V. That, and its liking for H₃O⁺, were then allowed for in choosing those forms, the paths and the side wells. All structures are closed shells, so no path by way of radicals, or of the solid's own electrons and holes, was searched.", "structures_and_vibrations": "B3LYP-D4 in PySCF, in a C-PCM continuum of water with SMD's radii (but at least 2 Å for metals), then converged the lowest candidates, followed each saddle downhill to both its ends by relaxations in short steps, and gave the vibrations, by differences of its forces. Its basis is def2-SVP on H to F, and def2-TZVP on heavier atoms without the main groups' f functions, with diffuse functions on N, chalcogens and halogens. Every structure, vibration and energy here is from DFT or beyond. ", "energies": "Final energies are single points by PySCF, in the def2-TZVPD basis with density fitting, in SMD's continuum of water at 25 °C, with SMD18's radii for Br and I and at least 2 Å for each metal. Elements past Kr have def2's scalar-relativistic core potentials, and there is no other relativity, no spin–orbit coupling and no counterpoise correction. The second continuum is C-PCM, with 1.2 times the van der Waals radii (1.32 Å for H, and at least 2.4 Å for metals) and no surface tensions. The values in a vacuum are on the same structures. There most ions with two or more negative charges don't bind their last electrons, which only the basis holds in. CCSD(T) is a composite estimate of its basis limit in a vacuum, with ωB97M-V's solvation energy added: Hartree–Fock in quadruple zeta, MP2's correlation extrapolated from triple and quadruple zeta (both by PySCF), and Psi4's DLPNO-CCSD(T) less its local MP2 in triple zeta, with its normal cut-offs, but for a tight one on pairs and looser ones on triples. The bases are jun-cc-pV(n+d)Z for H, B to F and Al to Cl, cc-pwCVnZ for the d block, and aug-cc-pwCVnZ less its highest diffuse shell for the heavier p block, with core potentials from Cu on. The d block's outer cores and the heavier p block's d shells are correlated, and other cores are frozen. On 14 small reactions of ours, the local approximation was 0.014 eV (0.6% of their mean size) from canonical CCSD(T) on average, and at most 0.04 eV (3%), and bound every complex a little too weakly.", "charges_and_bond_orders": "Charges, Wiberg's bond orders (both in intrinsic atomic orbitals) and frontier levels are ωB97M-V's in SMD. Atoms are numbered by their lines in that point's own structure, and angles are in degrees.", "free_energies": "A free energy adds to each method's energy the zero-point and thermal terms of a rigid rotor and harmonic oscillator, with Grimme's free-rotor entropy for soft modes, at 1 mol/L. Each state is the lowest arrangement that was found for it, with no symmetry number or entropy of conformers, so values are for one bond. Changes of conformer and of hydrogen bonds, the moves of protons away from an intermediate's centre or within the reactants' and products' complexes, and a metal's uptake of water are all taken to be fast.", "barriers_and_rates": "The barrier is the largest rise in free energy along the path, from the separate reactants, their complex, or any intermediate that is reached before that rise's top. B3LYP-D4, with estimated thermal terms, judges which minima off the path are so reached. But where such a minimum seemed deep enough to raise the barrier, and its way in lay within about 30 kJ/mol of that top, ωB97M-V at 25 °C settles it for all methods. Every method's barrier is along the path that is lowest by ωB97M-V, which needn't be its own lowest. Rates are Eyring's, with no tunnelling or recrossing. The continuum is that of pure water at 25 °C at every temperature, which is a rough stand-in for a hot or concentrated bath, and its own entropy is counted in the energy. Bringing molecules together costs a gas's entropy here, so a barrier from the separate reactants probably grows too fast with temperature, by roughly 15 kJ/mol in 100 K, and these rates give no reliable activation energy."}, "known_errors": "These calculations missed their check against measurements, in every method. On 31 measured rates of molecules in water, ωB97M-V's barriers are 13 kJ/mol (17%) off on average, which is over a hundredfold in rate. It orders 49 of 53 clearly different pairs of molecules' rates rightly, but its differences are about as far off as the measured ones are large. Against 19 etch rates of Si, Ge and their compounds, each taken as one site's barrier, it's 27 kJ/mol (30%) off, and orders only 16 of 21 clear pairs rightly, so it doesn't predict selectivities. Its 22 activation energies are 30 kJ/mol (51%) too low on average. No molecule tested an oxidation, fluoride's attack on Si, or any bond of Si or Ge but Si–O, and nothing tested HfO₂, ZrO₂, a low-k film or any III–V compound but AlN. For metals, ωB97M-V's barriers are 15 kJ/mol (29%) too low on average for eight exchanges on dissolved Al and Ga. Against nine etch rates of metals' oxides they are 44 (54%) too low, and order only 8 of 14 clear pairs rightly. Water's own path also runs in such a bath, so a barrier above water's doesn't mean that this etchant slows the step. In our own tests, three new searches in place of the one, with an earlier and less thorough way of following them up, moved 102 barriers by 4 kJ/mol (6%) on average, 13 of them by over 10, and by at most 26. Converging and vibrating the structures again in a triple-zeta basis on every atom moved 21 smaller cases' barriers by 1.2 kJ/mol (1.4%) on average, and by at most 4. The forces leave out the grid's response. Adding it, on a finer grid, moved 34 structures' free energies by 0.3 kJ/mol on average (0.4% of a typical barrier), and by at most 3.", "separate_reactants": {"about": "The zero of every level is the cluster alone at 1 mol/L, and the etchant together with its waters at 1 mol/L, each in the continuum. Its metal has taken up no more water there, so the other levels include any that it then binds.", "cluster": {"centre": "Ga6", "centre's_charge": 1.35, "centre's_neighbours": [{"atoms": "Ga6–O5", "group": "O(Si), which leaves", "length_ang": 1.871, "bond_order": 0.57, "charge": -1.04, "hydrogen_bonds_accepted": 0}, {"atoms": "Ga6–O7", "group": "OH", "length_ang": 1.88, "bond_order": 0.59, "charge": -0.92, "hydrogen_bonds_accepted": 1, "angle_from_the_leaving_atom": 103}, {"atoms": "Ga6–O8", "group": "OH", "length_ang": 1.855, "bond_order": 0.67, "charge": -0.95, "hydrogen_bonds_accepted": 0, "angle_from_the_leaving_atom": 113}, {"atoms": "Ga6–O9", "group": "OH", "length_ang": 1.853, "bond_order": 0.67, "charge": -0.95, "hydrogen_bonds_accepted": 0, "angle_from_the_leaving_atom": 104}], "highest_filled_eV": -10.573, "lowest_empty_eV": 0.499}, "etchant_with_its_waters": {"molecules": "OH⁻ + 3 H₂O", "highest_filled_eV": -9.85}}, "mechanism": "hydrolysis, in which the metal's uptake of water isn't counted as a step of its own", "lowest_path_found": [{"point": "the reactants' complex", "molecules": "GaSiH₅O₇²⁻ + 4 H₂O", "free_energy_at_25_C_kJ_per_mol": {"ωB97M-V": -4.7, "PBE0-D3(BJ)": -5.0, "r²SCAN-D4": -11.3, "LC-ωPBE-D3(BJ)": 0.9, "ωB97M-V in C-PCM": -7.1}, "energy_without_thermal_terms_by_ωB97M-V_kJ_per_mol": -84.2, "centre": "Ga6", "centre's_charge": 1.33, "centre's_neighbours": [{"atoms": "Ga6–O5", "group": "O(Si), which leaves", "length_ang": 1.844, "bond_order": 0.63, "charge": -1.04, "hydrogen_bonds_accepted": 0}, {"atoms": "Ga6–O7", "group": "OH", "length_ang": 1.872, "bond_order": 0.61, "charge": -0.91, "hydrogen_bonds_accepted": 1, "angle_from_the_leaving_atom": 112}, {"atoms": "Ga6–O8", "group": "OH", "length_ang": 1.876, "bond_order": 0.59, "charge": -0.88, "hydrogen_bonds_accepted": 2, "angle_from_the_leaving_atom": 108}, {"atoms": "Ga6–O9", "group": "OH", "length_ang": 1.858, "bond_order": 0.67, "charge": -0.95, "hydrogen_bonds_accepted": 0, "angle_from_the_leaving_atom": 110}], "imaginary_modes_counted_as_real_per_cm": ["58i", "6i"]}, {"point": "saddle 1", "what": "Between the two ends of its descents, Ga6–O5 breaks.", "unstable_mode_per_cm": "85i", "that_mode_mostly_changes": ["O5–Ga6"], "free_energy_at_25_C_kJ_per_mol": {"ωB97M-V": 24.6, "PBE0-D3(BJ)": 31.7, "r²SCAN-D4": 20.2, "LC-ωPBE-D3(BJ)": 33.4, "ωB97M-V in C-PCM": 26.2}, "energy_without_thermal_terms_by_ωB97M-V_kJ_per_mol": -54.6, "centre": "Ga6", "centre's_charge": 1.28, "centre's_neighbours": [{"atoms": "Ga6–O5", "group": "O(Si), which leaves", "length_ang": 2.6, "bond_order": 0.16, "charge": -1.03, "hydrogen_bonds_accepted": 2}, {"atoms": "Ga6–O7", "group": "OH", "length_ang": 1.884, "bond_order": 0.59, "charge": -0.9, "hydrogen_bonds_accepted": 1, "angle_from_the_leaving_atom": 80}, {"atoms": "Ga6–O8", "group": "OH", "length_ang": 1.859, "bond_order": 0.66, "charge": -0.95, "hydrogen_bonds_accepted": 0, "angle_from_the_leaving_atom": 78}, {"atoms": "Ga6–O9", "group": "OH", "length_ang": 1.899, "bond_order": 0.55, "charge": -0.87, "hydrogen_bonds_accepted": 2, "angle_from_the_leaving_atom": 80}, {"atoms": "Ga6–O10", "group": "OH", "length_ang": 1.901, "bond_order": 0.61, "charge": -0.98, "hydrogen_bonds_accepted": 0, "angle_from_the_leaving_atom": 178}]}, {"point": "the products' complex", "molecules": "SiH₃O₄⁻ + GaH₄O₄⁻ + 3 H₂O", "free_energy_at_25_C_kJ_per_mol": {"ωB97M-V": 13.1, "PBE0-D3(BJ)": 10.8, "r²SCAN-D4": 2.7, "LC-ωPBE-D3(BJ)": 20.9, "ωB97M-V in C-PCM": 10.5}, "energy_without_thermal_terms_by_ωB97M-V_kJ_per_mol": -76.6, "centre": "Ga6", "centre's_charge": 1.32, "centre's_neighbours": [{"atoms": "Ga6–O5", "group": "O(Si), which leaves", "length_ang": 4.223, "bond_order": 0, "charge": -1.1, "hydrogen_bonds_accepted": 2}, {"atoms": "Ga6–O7", "group": "OH", "length_ang": 1.861, "bond_order": 0.63, "charge": -0.92, "hydrogen_bonds_accepted": 1}, {"atoms": "Ga6–O8", "group": "OH", "length_ang": 1.859, "bond_order": 0.67, "charge": -0.95, "hydrogen_bonds_accepted": 0}, {"atoms": "Ga6–O9", "group": "OH", "length_ang": 1.88, "bond_order": 0.6, "charge": -0.91, "hydrogen_bonds_accepted": 1}, {"atoms": "Ga6–O10", "group": "OH", "length_ang": 1.87, "bond_order": 0.62, "charge": -0.92, "hydrogen_bonds_accepted": 1}]}], "barrier": {"at_25_C_kJ_per_mol": {"ωB97M-V": 29.3, "PBE0-D3(BJ)": 36.7, "r²SCAN-D4": 31.5, "LC-ωPBE-D3(BJ)": 33.4, "ωB97M-V in C-PCM": 33.3}, "range_over_the_methods_kJ_per_mol": 7.4, "that_range_as_percent_of_ωB97M-V's_barrier": 25, "by_ωB97M-V_it_runs": "from the reactants' complex to saddle 1", "its_parts_by_ωB97M-V_kJ_per_mol": {"energy_in_a_vacuum": 45.9, "the_continuum": -16.3, "zero_point_energy": -4.3, "thermal_enthalpy": -1.1, "minus_T_times_entropy": 5.1}, "the_same_rise_by_the_structures'_B3LYP-D4_kJ_per_mol": 39.8}, "rates": [{"celsius": 25, "barrier_by_ωB97M-V_kJ_per_mol": 29.3, "log10_of_the_rate_per_second_with_1_mol_per_L_of_etchant": {"ωB97M-V": 7.7, "PBE0-D3(BJ)": 6.4, "r²SCAN-D4": 7.3, "LC-ωPBE-D3(BJ)": 6.9, "ωB97M-V in C-PCM": 7.0}}, {"celsius": 80, "barrier_by_ωB97M-V_kJ_per_mol": 36.6, "log10_of_the_rate_per_second_with_1_mol_per_L_of_etchant": {"ωB97M-V": 7.4, "PBE0-D3(BJ)": 6.4, "r²SCAN-D4": 8.1, "LC-ωPBE-D3(BJ)": 6.1, "ωB97M-V in C-PCM": 7.2}}], "net_reaction": {"about": "That bond's reaction with the neutral reagent, between separate molecules in the continuum with no explicit water, each at 1 mol/L but for water, which is pure. Against eight measured equilibria, ωB97M-V's net reactions are 28 kJ/mol (109%) too favourable for the four in which HF replaces a borate's OH, and 6 (47%) off on average for the rest.", "smiles": "O + O[Si](O)(O)[O][Ga-]([OH])([OH])[OH] >> O[Si](O)(O)O + [OH][Ga-]([OH])([OH])[OH]", "free_energy_at_25_C_kJ_per_mol": {"ωB97M-V": 18.5, "PBE0-D3(BJ)": 19.9, "r²SCAN-D4": 20.0, "LC-ωPBE-D3(BJ)": 19.1, "CCSD(T)": 18.6, "ωB97M-V in C-PCM": 24.8}, "energy_without_thermal_terms_by_ωB97M-V_kJ_per_mol": 43.8}, "starts_in_the_search": 10987, "doubts": ["With a charge of -2, the continuum's errors are likely to be much larger than usual."], "series": ["[M(OH)₃–OSi(OH)₃]⁻, in which what changes is the element M", "[Ga(OH)₃–OSi(OH)₃]⁻ with each etchant"], "structures_ang": {"the separate cluster": ["O -0.783 2.256 2.008", "Si 0.260 1.248 1.227", "O 1.456 1.156 2.360", "O 0.829 1.956 -0.146", "O -0.393 -0.178 0.868", "Ga -0.419 -1.133 -0.741", "O 0.209 0.119 -1.994", "O 0.760 -2.565 -0.740", "O -2.202 -1.585 -0.971", "H -1.606 2.482 1.551", "H 2.235 0.626 2.135", "H 0.693 1.386 -0.953", "H 0.920 -0.241 -2.544", "H 0.363 -3.350 -0.335", "H -2.322 -2.179 -1.726"], "the reactants' complex": ["O 1.259 -0.987 0.710", "Si 1.437 -0.223 -0.687", "O 1.990 1.335 -0.507", "O 2.676 -0.862 -1.609", "O 0.076 -0.229 -1.583", "Ga -1.672 0.333 -1.413", "O -1.805 2.192 -1.236", "O -2.365 -0.390 0.173", "O -2.649 -0.161 -2.915", "O -0.029 2.755 0.759", "O 3.352 -1.491 2.196", "O -0.844 -2.681 0.666", "O -0.573 0.393 2.132", "H -0.691 2.646 0.027", "H 1.345 1.933 -0.059", "H 2.678 -1.825 -1.699", "H -1.571 2.646 -2.060", "H -3.325 -0.287 0.236", "H -2.485 -1.086 -3.150", "H -0.232 2.001 1.362", "H 3.597 -0.647 2.601", "H 2.551 -1.276 1.618", "H -1.529 -1.998 0.497", "H -0.013 -2.130 0.681", "H -1.341 0.159 1.560", "H 0.165 -0.123 1.700"], "saddle 1": ["O -2.669 0.790 -0.470", "Si -1.876 -0.387 0.386", "O -1.629 0.083 1.953", "O -2.948 -1.640 0.569", "O -0.491 -0.729 -0.333", "Ga 1.002 1.398 -0.416", "O -0.484 1.994 -1.409", "O 2.119 0.111 -1.158", "O 0.723 1.273 1.458", "O 2.069 2.966 -0.547", "O 0.926 -2.715 0.592", "O 2.006 -0.933 2.477", "O -0.620 -1.103 -2.950", "H -1.982 1.369 -0.905", "H -0.770 0.584 1.984", "H -3.363 -1.977 -0.237", "H -0.429 2.954 -1.524", "H 1.629 -0.723 -1.177", "H 0.995 2.103 1.878", "H 2.910 2.849 -0.083", "H 0.311 -3.367 0.959", "H 0.341 -1.972 0.231", "H 1.572 -0.113 2.137", "H 1.672 -1.634 1.874", "H -0.574 -0.951 -1.958", "H -0.443 -0.231 -3.331"], "the products' complex": ["O 3.996 -1.001 0.590", "Si 2.363 -0.721 0.420", "O 2.041 0.146 1.794", "O 1.649 -2.215 0.548", "O 1.956 0.032 -0.923", "Ga -1.709 -0.446 1.119", "O -0.983 -1.857 0.146", "O -2.314 -1.238 2.688", "O -3.073 0.272 0.042", "O -0.521 0.916 1.600", "O -1.776 1.349 -2.108", "O -0.082 -0.918 -2.366", "O 0.487 2.161 -0.743", "H 4.440 -1.402 -0.170", "H 1.089 0.441 1.834", "H 0.657 -2.172 0.447", "H -0.808 -1.590 -0.782", "H -2.435 -0.582 3.390", "H -3.545 0.982 0.504", "H -0.308 1.483 0.830", "H -1.001 1.778 -1.681", "H -2.297 0.985 -1.346", "H -0.693 -0.150 -2.403", "H 0.709 -0.578 -1.851", "H 1.122 1.367 -0.815", "H 1.036 2.957 -0.764"]}, "run_times": ["search by a learned potential (OrbMol-v2) plus a model of solvation (26 atoms): 789 s on 32 vCPUs (AMD EPYC).", "convergence of saddles, with the descents to their ends, by B3LYP-D4 in C-PCM water, in PySCF, 2 runs (26 atoms): 397 to 582 s each on 8 vCPUs (AMD EPYC, Intel Xeon).", "relaxation of the lowest candidates by B3LYP-D4 in C-PCM water, in PySCF, 3 runs (15 to 26 atoms): 169 to 460 s each on 8 vCPUs (AMD EPYC).", "search by a learned potential (OrbMol-v2) plus a model of solvation, 5 runs (11 to 26 atoms): 123 to 826 s each on 16 vCPUs (AMD EPYC, Intel Xeon).", "vibrations by B3LYP-D4 in C-PCM water, in PySCF, 4 runs (26 atoms): 596 to 726 s each on 32 vCPUs (AMD EPYC, Intel Xeon).", "def2-TZVPD single points in PySCF, in four functionals in SMD water, and in ωB97M-V also in C-PCM and a vacuum, 4 runs (26 atoms): 626 to 757 s each on 8 vCPUs (AMD EPYC, Intel Xeon).", "vibrations by B3LYP-D4 in C-PCM water, in PySCF (15 atoms): 215 s on 16 vCPUs (AMD EPYC).", "relaxation of the lowest candidates by B3LYP-D4 in C-PCM water, in PySCF, 4 runs (3 to 11 atoms): 17 to 110 s each on 4 vCPUs (AMD EPYC).", "vibrations by B3LYP-D4 in C-PCM water, in PySCF, 4 runs (3 to 11 atoms): 7 to 111 s each on 4 vCPUs (AMD EPYC).", "search by a learned potential (OrbMol-v2) plus a model of solvation, 3 runs (3 to 9 atoms): 10 to 208 s each on 4 vCPUs (AMD EPYC).", "def2-TZVPD single points in PySCF, in four functionals in SMD water, and in ωB97M-V also in C-PCM and a vacuum, 5 runs (3 to 15 atoms): 18 to 310 s each on 4 vCPUs (AMD EPYC, Intel Xeon)."]}